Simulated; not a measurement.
{"formula": "Rb3Ta2AsS11", "space_group": "Cc", "property": "a U for most anions' p and metals' d shells, and the gap", "method": {"name": "ACBN0, starting from the crystal as relaxed in r²SCAN+rVV10", "program": "Octopus 16.4; Quantum ESPRESSO 7.5", "run_in": "PBEsol+U by ACBN0", "as_run": ["Octopus calculated a U, less its J, for each shell below, from its own orbitals and occupations by ACBN0, self-consistently in PBEsol, without spin or spin–orbit coupling and with no atom moved."], "by_quantity": ["band gap: PBEsol with ACBN0's U's"], "in_general": "ACBN0 gives most anions' p shells and most metals' filled or filling d shells a U, from their Hartree–Fock energy, self-consistently in PBEsol without spin–orbit coupling. Its orbitals aren't orthogonalised, which can change gaps by 1 eV. A magnet starts from its ground state's order, and its orbitals' states aren't searched. On 67 crystals, four magnetic, our tests missed measured gaps by 0.5 eV on average, and by up to 2.4. Octopus calculates the U's and the bands, and Quantum ESPRESSO checks the gap with the same U's. Our own scripts read the gaps from them."}, "notes": ["Octopus calculated a U, less its J, for each shell below, from its own orbitals and occupations by ACBN0, self-consistently in PBEsol, without spin or spin–orbit coupling and with no atom moved.", "The band edges were sought on the k-mesh, and at the ground state's own edges and nearest valleys."], "values": {"band_gap_by_ACBN0_in_eV": 2.27, "mean_U_of_the_most_electronegative_anion's_p_shell_by_ACBN0_in_eV": 4.0}, "structure": {"cell": {"a": 14.492, "b": 12.793, "c": 9.602, "beta": 99.45}, "sites": [["Rb", "4a", 0, 0.0655, 0], ["Rb", "4a", 0.1175, 0.4188, 0.7573], ["Rb", "4a", 0.2478, 0.0782, 0.6701], ["Ta", "4a", 0.1998, 0.2303, 0.2773], ["Ta", "4a", 0.3851, 0.2928, 0.091], ["As", "4a", 0.4656, 0.1568, 0.8296], ["S", "4a", 0.0317, 0.1672, 0.681], ["S", "4a", 0.0959, 0.3047, 0.074], ["S", "4a", 0.1177, 0.3424, 0.4293], ["S", "4a", 0.1328, 0.0826, 0.3308], ["S", "4a", 0.202, 0.2085, 0.0217], ["S", "4a", 0.2986, 0.4566, 0.0359], ["S", "4a", 0.3052, 0.4057, 0.2415], ["S", "4a", 0.332, 0.2509, 0.473], ["S", "4a", 0.3658, 0.1673, 0.3024], ["S", "4a", 0.3997, 0.3151, 0.8379], ["S", "4a", 0.4012, 0.1032, 0.0196]], "relaxed_in": "r²SCAN+rVV10", "starting_structure": "a measured one from the Crystallography Open Database"}, "notes_on_the_results": {"notes": ["Hubbard U: Ta1 5d 0.22, Ta2 5d 0.21, As 4p 0.08, S1 3p 3.77, S10 3p 3.97, S11 3p 3.87, S2 3p 4.18, S3 3p 3.86, S4 3p 3.72, S5 3p 4.20, S6 3p 4.13, S7 3p 4.14, S8 3p 4.07 and S9 3p 4.22 eV. No other shell gets one. A state counts towards a U by its share on that shell, so the U is smaller, often by half, where the shell's band mixes with another.", "Band gap: those U's give 2.27 eV (Quantum ESPRESSO, which checks it, gives 2.27 eV). It is indirect, and the least direct one is 2.34 eV. In plain PBEsol, on the same structure, the gap is 1.80 eV."]}, "run_times": {"this_calculation": ["Octopus, PBEsol ACBN0 self-consistent DFT+U ground state with a second run without U (34 atoms, 2×2×2 k-mesh, 58×58×58 real-space grid): 4.0 h on 32 vCPUs (Intel Xeon)."]}}